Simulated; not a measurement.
{"formula": "YAg2CuF8", "space_group": "P-1", "property": "lattice thermal conductivity", "of": {"temperature_K": 300}, "method": {"name": "harmonic phonons by finite displacements in r²SCAN", "program": "Our DFT code for the forces and phonopy 4.13 for the interpolation, with our own scripts for the force constants and sums", "known_error": "In our tests of r²SCAN, 11 of 136 crystals with a measured structure had an imaginary mode, and in 7 crystals whose lowest mode was at 20i to 73i cm⁻¹, VASP's lay within 9 cm⁻¹ of it."}, "notes": ["The electrons are smeared by 0.15 eV, which weakens any anomaly that comes from the Fermi surface.", "The k-points can move a metal's low modes far: in our tests a denser mesh raised one by half in one metal, and made a large imaginary one real in another.", "The spectrum is that of this magnetic state, and weak moments that the real metal lacks could hide an instability.", "Wavevectors q are in the reciprocal axes of the conventional cell.", "The remaining notes are on the crystal's structure and ground state.", "Without a U, r²SCAN can turn an insulating oxide or halide with moments into a metal.", "r²SCAN can give a metal moments that are too large, or that the real one lacks, and can choose the wrong order."], "caution": "Some of these results are doubtful; see the notes after them.", "values": {"conductivity_W_per_m_K": null}, "structure": {"cell": {"a": 3.895, "b": 5.316, "c": 7.86, "alpha": 87.85, "beta": 89.47, "gamma": 87.26}, "sites": [["Ag", "2i", 0.4775, 0.4789, 0.2683], ["Y", "1a", 0, 0, 0], ["Cu", "1b", 0, 0, 0.5], ["F", "2i", 0.02, 0.1332, 0.277], ["F", "2i", 0.0216, 0.3374, 0.8281], ["F", "2i", 0.3764, 0.761, 0.4673], ["F", "2i", 0.4995, 0.7859, 0.9454]], "relaxed_in": "r²SCAN", "starting_structure": "a calculated one from the Alexandria database"}, "ground_state": {"method": "r²SCAN", "program": "our DFT code", "energy_above_hull_meV_per_atom": 68, "magnetic_order": "ferrimagnetic"}, "notes_on_the_results": {"notes": ["No conductivity was calculated, since the Boltzmann equation needs every phonon to be real.", "There are imaginary modes at 2 of the 8 wavevectors that were calculated. The lowest calculated mode is 49i cm⁻¹ at q = (1/2, 0, 1/2). It has 72% of its kinetic energy on F and 25% on Ag. F moves furthest. So in r²SCAN the crystal would distort at 0 K, but that functional can invent such a mode in a magnetic metal. In our test it gave a stable ferromagnet (hcp Co) a mode of about 250i cm⁻¹ in two codes, where PBEsol has a real one at 266 cm⁻¹.", "The remaining notes are on the crystal's structure and ground state.", "The ground state's Fermi level lies about 0.2 eV below a gap of about 1.1 eV, with 1 hole between them for every 12 atoms."]}, "run_times": {"this_property": ["Our DFT code, r²SCAN single point, 278 runs (spin-polarised): from 20 s (12 atoms, 384 k-points) to 8.4 min (24 atoms, 432 k-points) on 16 vCPUs, summing to 13 h.", "phonopy, phonon spectrum and thermal properties from given force constants (12 atoms): 3 s on 4 vCPUs (Intel Xeon).", "phonopy, phonon density of states from given force constants (12 atoms): 2 s on 4 vCPUs (Intel Xeon).", "Together these used 202 vCPU-hours."]}}